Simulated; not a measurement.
{"formula": "BaGaSiH", "space_group": "P3m1", "property": "refractive index and optical absorption", "method": {"name": "r²SCAN by independent particles, moved to HSE06's gap, without excitons, local fields, phonons or spin–orbit coupling", "program": "dft", "known_error": "In our tests on 54 crystals with direct gaps over 1.2 eV, it missed the refractive index measured below the gap by 3% on average, while Abbe numbers were about a quarter too high, and absorption near the edge was often only half the measured."}, "notes": ["The onsets share the error of HSE06's gap. In our tests on 150 semiconductors to which it gave 1 to 4 eV, HSE06 missed the measured gap by 0.3 eV on average, and was up to about 1 eV too narrow in ionic ones.", "Coordinates of k are in the reciprocal axes of the conventional cell."], "caution": "Some of these results are doubtful; see the notes after them.", "values": {"refractive_index_at_long_wavelengths": 3.58, "electronic_permittivity": 12.8, "refractive_index_at_589_nm": 4.34, "refractive_index_at_589_nm_by_polarisation": {"across c": 4.61, "along c": 3.76}, "birefringence_at_long_wavelengths": 0.465, "birefringence_at_589_nm": 0.846, "abbe_number": null, "onset_of_direct_absorption_at_1_per_μm_eV": 1.54, "onset_above_band_gap_eV": 0.54, "onset_of_direct_absorption_at_10_per_μm_eV": 1.7, "direct_absorption_at_589_nm_per_μm": 25, "efficiency_of_an_ideal_solar_cell_0.5_μm_thick_by_direct_absorption_percent": 17.6}, "structure": {"cell": {"a": 4.272, "c": 5.256}, "sites": [["Ba", "1a", 0, 0, 0], ["Ga", "1b", "1/3", "2/3", 0.4581], ["Si", "1c", "2/3", "1/3", 0.5433], ["H", "1b", "1/3", "2/3", 0.1291]], "relaxed_in": "r²SCAN", "starting_structure": "a calculated one from the Materials Project"}, "ground_state": {"method": "r²SCAN", "program": "dft", "energy_above_hull_meV_per_atom": 0, "magnetic_order": "none"}, "notes_on_the_results": {"notes": ["Every transition is moved up by 0.26 eV, which makes the least direct gap 1.54 eV, as in HSE06. The band gap in HSE06 is 1.00 eV, and without phonons nothing is absorbed between the two.", "The transition across r²SCAN's least direct gap, at a point near k = (0.44, 0, 0.1), is allowed: its Kane energy 2|p|²/m is 1.00 eV, as a mean over polarisations (0.66 across c and 1.7 along c).", "Up to 9 eV, the mean ε₂, smoothed by 0.1 eV, has a peak of 20 at 2.9 eV.", "Light of 589 nm lies above the direct gap, so the index there is the real part of a complex one, which we haven't tested and which can change fast with the wavelength. The mean index rises by 0.0477 from 656 to 486 nm, for an Abbe number of 70.0, which doesn't count, since the crystal absorbs at or near those wavelengths.", "Sunlight (AM1.5G) offers 48.3 mA/cm² above the band gap of 1.00 eV, of which a film 500 nm thick on a mirror, with no reflection at its front, absorbs 27.5 by direct transitions. With only the radiative loss of a perfect absorber with that gap, a film's efficiency would be 17.6%. With so indirect a gap a real film also absorbs with a phonon's help, as silicon does, and could be far more efficient.", "The remaining notes are on the crystal's structure and ground state.", "At its size, the gap in r²SCAN is typically 20 to 40% too narrow, by our tests, and can be under half the real one."]}, "run_times": {"this_property": ["HSE06 single point with band energies (4 atoms, 240 k-points, bands at 4 k-points): 11 s on 16 vCPUs (AMD EPYC).", "r²SCAN single point with independent-particle optics (4 atoms, 448 k-points, 36 bands, k·p interpolation between the k-points): 13 s on 4 vCPUs (AMD EPYC).", "r²SCAN single point with independent-particle optics (4 atoms, 448 k-points, 1 k-point for the optics, 12 empty bands): 6 s on 4 vCPUs (AMD EPYC).", "Together these used 4.2 vCPU-minutes."]}}